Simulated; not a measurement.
{"formula": "BaSi7P10", "space_group": "P1", "property": "surface energy and band edges", "of": {"face": "(0 1 -1)", "terminations": ["half a plane of P, with Si at 0.11 Å and P at 0.51 Å beneath it as cut", "half a plane of P, with P at 0.43 Å and Si at 1.18 Å beneath it as cut"]}, "method": {"name": "r²SCAN on a slab, with HSE06 for the band edges that are marked so", "program": "dft", "known_error": "We haven't tested such a face's values against measurement."}, "notes": ["The surface stress is rough: in our test on one face of a metal, it went from 0.8 to 1.9 N/m with the mesh and the thickness.", "The cut leaves half of one plane on each side, and a face that ends in a whole plane can have very different values.", "The cut breaks 7.9 Ba–P (3.43 to 3.66 Å) and 6.2 Si–P (2.26 to 2.29 Å) bonds per nm², for the two new faces together.", "The slab's two sides differ, so its energy and stress are their means, and any pair of numbers is in the order of the terminations.", "The slab is bare and stoichiometric. A learned potential (PET-OMat) chose its cut and starting positions, from which r²SCAN relaxed it, with its middle held. A reconstruction may have been missed."], "caution": "Some of these results are doubtful; see the notes after them.", "values": {"mean_surface_energy_J_per_m2": 0.87, "ionisation_energy_eV": null, "electron_affinity_eV": null, "mean_tensile_surface_stress_averaged_over_directions_N_per_m": 1.1, "outer_atoms_move_out_from_slab_middle_A": [{"P": 0.03}, {"P": -0.53}]}, "structure": {"cell": {"a": 6.218, "b": 8.157, "c": 8.203, "alpha": 106.8, "beta": 98.75, "gamma": 105.32}, "sites": [["Ba", "1a", -0.002, 0.0011, 0.0004], ["Si", "1a", 0.0407, 0.825, 0.4482], ["Si", "1a", 0.2354, 0.586, 0.0878], ["Si", "1a", 0.4145, 0.2986, 0.7394], ["Si", "1a", 0.4861, 0.6427, 0.5236], ["Si", "1a", 0.5692, 0.0114, 0.3634], ["Si", "1a", 0.6651, 0.3833, 0.1722], ["Si", "1a", 0.9463, 0.4645, 0.6196], ["P", "1a", 0.1008, 0.3566, 0.8182], ["P", "1a", 0.2087, 0.7265, 0.6459], ["P", "1a", 0.2784, 0.092, 0.4575], ["P", "1a", 0.3527, 0.4327, 0.2535], ["P", "1a", 0.4493, 0.8453, 0.0837], ["P", "1a", 0.5436, 0.1678, 0.9136], ["P", "1a", 0.6659, 0.554, 0.7262], ["P", "1a", 0.7554, 0.9069, 0.5576], ["P", "1a", 0.8352, 0.255, 0.3486], ["P", "1a", 0.9178, 0.6393, 0.1659]], "relaxed_in": "r²SCAN", "starting_structure": "a calculated one from the Open Quantum Materials Database", "slab": {"atoms": 108, "thickness_A": 19.6, "surface_cell": {"a": 6.22, "b": 18.29, "gamma": 88.2}}}, "ground_state": {"method": "r²SCAN", "program": "dft", "energy_above_hull_meV_per_atom": 0, "magnetic_order": "none"}, "notes_on_the_results": {"notes": ["Once relaxed, the slab seems to have an electric field inside, which tilts its levels from one face to the other. So its levels are unreliable, and aren't given as values.", "Relaxing forms new P–P bonds of 2.33 Å.", "It moves P atoms by up to 2.1 Å, so the values are of a face that has rearranged, and may no longer end as it was cut.", "The slab has no gap, because its faces have states of their own or charge passes between them. Moments or a larger reconstruction could open a gap and lower the energy.", "Another cut of this face gives 0.78 J/m², as the mean of its two sides.", "The remaining notes are on the crystal's structure and ground state.", "At its size, the gap in r²SCAN is typically 20 to 40% too narrow, by our tests, and can be under half the real one."]}, "run_times": {"this_property": ["The learned potential PET-OMat, first guess at the structure, which DFT may not use (18 atoms): 11 s on 4 vCPUs (AMD EPYC).", "The learned potential PET-OMat, screening and relaxations of candidate slabs, 6 runs (at most 128 atoms): from 70 s (1 face) to 10 min (20 faces) on 16 vCPUs, summing to 18 min.", "r²SCAN single point, 51 runs: from 8 s (18 atoms, 54 k-points) to 6.8 min (108 atoms, 36 k-points, cell with vacuum) on 16 vCPUs (AMD EPYC), summing to 94 min.", "r²SCAN single point (18 atoms, 36 k-points): 25 s on 4 vCPUs (AMD EPYC).", "r²SCAN relaxation in a fixed cell, 8 runs (cell with vacuum): from 31 s (36 atoms, 6 k-points, 7 steps) to 3.6 min (108 atoms, 15 k-points, 7 steps) on 16 vCPUs (AMD EPYC), summing to 14 min.", "HSE06 single point with band energies (18 atoms, 45 k-points, bands at 5 k-points): 38 s on 32 vCPUs (AMD EPYC).", "r²SCAN single point with band energies, 2 runs: 8 s (18 atoms, 45 k-points, bands at 1 k-point) and 50 s (54 atoms, 15 k-points, bands at 17 k-points, cell with vacuum) on 16 vCPUs (AMD EPYC).", "r²SCAN single point with band energies (18 atoms, 36 k-points, bands at 1 k-point): 26 s on 4 vCPUs (AMD EPYC).", "HSE06 single point, 2 runs (6 k-points, cell with vacuum): 4.0 min (36 atoms) and 36 min (72 atoms) on 16 vCPUs (AMD EPYC).", "HSE06 single point (72 atoms, 8 k-points, cell with vacuum): 43 min on 32 vCPUs (AMD EPYC).", "Together these used 68 vCPU-hours.", "These runs were for 11 cuts of its faces together."]}}